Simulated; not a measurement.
{"formula": "KCaCrCl6", "space_group": "P-31c", "property": "magnetic ground state among collinear orders", "method": {"name": "r²SCAN+U+rVV10 (U = 1 eV on Cr)", "program": "dft", "known_error": "On oxides and halides with a U in our tests, it told rightly whether a magnet has a net moment or is an antiferromagnet in 158 of 184, missed measured ordered moments by 0.3 μB on average, and gave an order to 10 of 11 that really have none. Its competing phases and elements may have used any of our builds. Put on one zero, their energies agreed within 0.13 meV per atom in nine of ten, but about one magnetic run in fifty ended in another state."}, "notes": ["The moments are spins alone, and a site's is that within a sphere whose radius is about 0.4 of its atom's shortest bond.", "In our tests on five chlorides and bromides, the gap in r²SCAN with a U was up to 1.5 eV too narrow."], "caution": "Some of these results are doubtful; see the notes after them.", "values": {"magnetic_order": "ferromagnetic", "kind_of_order_is_decided_in_this_method": false, "net_moment_μB_per_formula_unit": 3.0, "magnetisation_T": 0.14, "site_moments_μB": {"Cr": 2.75}, "list_of_orders": [{"order": "parallel spins", "energy_meV_per_magnetic_atom": 0}, {"order": "spins opposed in none of the Cr–Cr pairs at 6.69 Å and half at 7.50 Å", "energy_meV_per_magnetic_atom": 0.1}, {"order": "spins opposed in 2/3 of the Cr–Cr pairs at 6.69 Å and 1/3 at 7.50 Å", "energy_meV_per_magnetic_atom": 0.2}, {"order": "spins opposed in none of the Cr–Cr pairs at 6.69 Å and all at 7.50 Å", "energy_meV_per_magnetic_atom": 0.2}]}, "structure": {"cell": {"a": 6.688, "c": 12.854}, "sites": [["K", "2b", 0, 0, 0], ["Ca", "2c", "1/3", "2/3", 0.25], ["Cr", "2d", "2/3", "1/3", 0.25], ["Cl", "12i", 0.0398, 0.3871, 0.642]], "relaxed_in": "r²SCAN+U+rVV10 (U = 1 eV on Cr)", "starting_structure": "a calculated one from the Alexandria database"}, "ground_state": {"method": "r²SCAN+U+rVV10", "program": "dft", "energy_above_hull_meV_per_atom": 28}, "notes_on_the_results": {"notes": ["By their coarse meshes of k-points, the list's energies can be several meV off.", "The lowest orders that were compared lie within 1 meV per magnetic atom of each other, so in this method the crystal would order only below about 10 K, if at all, unless other pairs of spins couple more strongly.", "The magnetic order is undecided, since the lowest states are too close to rank with confidence. One of them has opposed spins and no net moment, and the values are for another.", "This is the lowest state found from seven collinear starts. The list's distances and energies, per Cr, are from rougher runs with fewer k-points, on the structure relaxed from parallel spins. In the rougher runs, an opposed order at +0.2 meV per Cr has a gap in r²SCAN+U+rVV10 that is 0.07 eV wider than parallel spins'. The list leaves out further states, from +0.2 up."]}}